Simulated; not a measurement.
{"step": "Hf(NH2)Br3* → Hf(HBr)(NH)Br2*", "face": "HfN(100)", "about": "Part of a network of reactions for the thermal atomic layer deposition of HfN on itself. The slab was cut from the crystal at rev-vdW-DF2's lattice (a = 4.529 Å), and is 6.9 Å thick, with its lowest 50% of atoms held and Hf and N outermost. In rev-vdW-DF2 it had the lowest surface energy of 6 endings with the film's own formula, of 6 low-index faces that aren't polar, each in its smallest cell. In rev-vdW-DF2's tests of this slab with Cl, CO and an adatom, a finer k-mesh than the energies' moved an energy of adsorption by up to 0.02 eV (1.1%), a wider cell (where the site was the same) by 0.01 eV (0.6%), and more held layers by 0.07 eV (3.0%), where the percentages are of those energies' mean size. Its low work function can bring the program's warning of density in the vacuum, but 7.5 Å more vacuum moved the energies of NH₃, NH₂ and Br by at most 0.001 eV (0.1% of their binding). Vibrations are taken on a rigid slab, so by the reduced mass the stretch of a bond to one of its N, other than H's, can be a quarter or more too low.", "method": "Plane-wave PAW DFT in our DFT code. rev-vdW-DF2 made the structures and vibrations, from starts that learned potentials proposed, and r²SCAN+rVV10, optB88-vdW and RPBE are single points on those structures. optB88-vdW is close kin to rev-vdW-DF2, so their agreement shows little, and RPBE has no dispersion, so it binds large fragments too weakly. A star marks what is adsorbed. Each fragment is alone in its cell on a clean face, where a film that grows is crowded and rough. Energies are electronic, with no zero-point energy unless they say so. The slab is Hf40N40, with its lowest 40 atoms held, in a cell of 1.03 nm² by 25 Å, with a dipole correction. Its k-mesh is 2×2 shifted for structures and 3×3 for energies, which are extrapolated from a Gaussian smearing of 0.2 eV. Each energy had a search for lower electronic states. rev-vdW-DF2's also tested for a magnet, and the other methods have spin only where it found one. Wavenumbers are with the slab held still, so by the reduced mass the stretch of a bond to one of its atoms is too low, by up to about half where that atom is much the lighter. Reactants and products are each at their lowest found, and apart, from runs that aren't among those timed here. Atoms count as bonded within 1.22 times the sum of their covalent radii plus 0.1 Å, and hollows of different stacking aren't told apart.", "search": "The learned potential PET-MAD began 36 scans and 80 guesses with the bonds half made, and refined the lowest, which it also tried at 24 other places. Another learned potential climbed from 32 copies of the lowest tops. DFT tried 2 of the lowest paths, and a lower one may exist. Moves between sites and conformers are taken to be faster than the step. One calculator jumped between all these structures, which is the likely cause of any warning on its trajectory's energy.", "known_errors": ["Against 15 barriers of small molecules on Ru, Rh, Ir and NiAl, derived from measurements (three are those of functionals that match molecular beams, one of them RPBE), the mean absolute error was 0.41 eV (46% of the mean size) in rev-vdW-DF2, 0.50 (55%) in r²SCAN+rVV10, 0.35 (39%) in optB88-vdW and 0.16 (18%) in RPBE. On average rev-vdW-DF2 put the 7 from the gas 0.56 eV (77%) too low, the 5 splittings on the surface 0.29 eV (31%) too low and the 3 recombinations 0.28 eV (22%) too high. In rev-vdW-DF2, 29 differences between them of over 0.2 eV (0.87 on average) were 58% off, and 86% had the right sign. So rev-vdW-DF2 missed our pass mark (0.2 eV and 25%, with differences under 50% off and 85% right in sign). RPBE met it. Trends between faces are barely tested. No measured case had a halogen, a precursor or a large ligand, or was on Mo or a silicide.", "In all 26 whole reactions that were checked against tabulated enthalpies (of metal halides, carbonyls and RuO₄), all four methods put the way from the gaseous precursor to the film too far uphill, by a mean 1.6 to 1.9 eV a molecule (47% to 57% of the mean size). Their spread doesn't show this error, and how it's shared among the steps is unknown.", "A random 162 steps were searched again on PET-MAD alone, about three times as hard and from another seed. In rev-vdW-DF2 its top was over 0.1 eV lower (about 14% of a typical barrier) in 24, and that much higher in 11. Only 10 of the lower ones were converged saddles that lead to the products, and those were at most 0.5 eV lower.", "As a test of the program alone, VASP made r²SCAN+rVV10 single points on the same structures for 1099 steps of smaller fragments without spin. Its barriers differed from our DFT code's by a mean 0.004 eV (0.6% of their mean size), and by at most 0.03."], "outcome": "The top is a saddle that was converged on DFT's forces, with a negative curvature along its mode. DFT relaxations from its two sides gave the structures before and after it. Those could stop at 0.05 eV/Å, so either may be a shelf and no true minimum.", "top_above_the_reactants_eV": {"rev-vdW-DF2": 3.06, "r²SCAN+rVV10": 3.27, "optB88-vdW": 3.07, "RPBE": 2.77, "range": "0.50 eV, 16% of their mean size (0.21 eV without RPBE)"}, "reaction_energy_eV": {"rev-vdW-DF2": 2.78, "r²SCAN+rVV10": 3.01, "optB88-vdW": 2.82, "RPBE": 2.78, "range": "0.23 eV, 8% of their mean size (0.23 eV without RPBE)", "signs": "agree"}, "rates": {"about": "By transition-state theory, at kT/h over the highest in free energy of the top and the two sides, with no tunnelling, diffusion or count of equivalent paths. Where two fragments meet, a constant is per site, and is to be multiplied by both coverages. The adsorbate's atoms vibrate harmonically on a rigid slab, with imaginary modes and those under 50 cm⁻¹ raised to that, which understates the entropy of what is loosely bound.", "°C": [200, 300, 400], "forward": {"rev-vdW-DF2_zero_point_change_to_the_top_eV": -0.19, "rev-vdW-DF2_prefactor_over_the_top_at_300_°C_per_s": "1.3e+14", "log10_rate_constant_per_s": {"rev-vdW-DF2": [-16.6, -11.1, -7.2], "r²SCAN+rVV10": [-18.8, -12.9, -8.8], "optB88-vdW": [-16.7, -11.2, -7.3], "RPBE": [-13.8, -8.9, -5.4], "range": [5.0, 4.0, 3.4], "range_without_RPBE": [2.2, 1.8, 1.6]}}, "backward": {"rev-vdW-DF2_zero_point_change_to_the_top_eV": 0.01, "rev-vdW-DF2_prefactor_over_the_top_at_300_°C_per_s": "2.4e+13", "log10_rate_constant_per_s": {"rev-vdW-DF2": [10.2, 10.8, 11.2], "r²SCAN+rVV10": [10.4, 11.0, 11.4], "optB88-vdW": [10.5, 11.0, 11.4], "RPBE": [13.0, 13.1, 13.1], "range": [2.8, 2.3, 1.9], "range_without_RPBE": [0.3, 0.2, 0.2]}}}, "in_rev-vdW-DF2": {"apart": {"Hf(NH2)Br3*": "Hf to 4 Hf and 1 N; Br to 1 Hf (×3); N to 1 Hf", "Hf(HBr)(NH)Br2*": "Hf to 4 Hf and 1 N; Br to 1 Hf (×3); N to 1 Hf"}, "along_the_path": {"before": {"eV_against_the_top_on_the_structures_mesh": -3.09, "parting_N5–H6_Å": 1.02, "forming_Br2–H6_Å": 5.3, "bonded": "Hf to 4 Hf and 1 N; Br to 1 Hf (×3); N to 1 Hf"}, "top": {"eV_against_the_top_on_the_structures_mesh": 0.0, "parting_N5–H6_Å": 2.53, "forming_Br2–H6_Å": 1.45, "bonded": "Hf to 4 Hf and 1 N; Br to 1 Hf (×2); N to 1 Hf"}, "after": {"eV_against_the_top_on_the_structures_mesh": -0.14, "parting_N5–H6_Å": 4.33, "forming_Br2–H6_Å": 1.46, "bonded": "Hf to 4 Hf and 1 N; Br to 1 Hf (×2); N to 1 Hf"}}, "at_the_top": {"bonds_to_the_slab_Å": {"Hf1–N(s)": [2.16], "Hf1–Hf(s)": [3.1, 3.25, 3.27, 3.32], "Br3–Hf(s)": [2.82], "Br4–Hf(s)": [2.8], "N5–Hf(s)": [2.12]}, "own_bonds_Å": {"Hf1–Br2": 3.12, "Hf1–Br3": 2.63, "Hf1–Br4": 2.66, "Hf1–N5": 1.99, "Br2–H6": 1.45, "N5–H7": 1.02}, "bader_charge_e": -0.66, "bader_charges_e": {"Hf1": 1.78, "Br2": -0.16, "Br3": -0.68, "Br4": -0.69, "N5": -1.42, "H6": 0.17, "H7": 0.34}, "work_function_eV": {"clean": 2.87, "with_it": 3.02}, "d_band_centre_of_the_bonded_atoms_when_clean_eV": 1.44, "largest_move_of_a_slab_atom_Å": 0.22, "wavenumbers_cm-1": "242i 30 37 48 50 61 67 83 112 121 137 179 189 201 240 353 460 599 612 2330 3403", "structure_Å": "Hf1 0.00 0.00 2.23; Br2 -0.54 0.15 5.30; Br3 1.47 2.12 2.75; Br4 -0.83 -2.48 2.74; N5 -1.78 0.88 2.18; H6 -1.74 -0.09 4.52; H7 -2.19 1.52 2.86; Hf(s) 1.13 2.02 -0.05; Hf(s) 2.14 -1.09 -0.06; Hf(s) -2.00 0.97 0.07; Hf(s) -0.95 -2.14 -0.04; N(s) 0.05 -0.04 0.07"}}, "run_times": ["a search for a fragment's poses with the learned potential PET-MAD (87 atoms): 548 s on 16 vCPUs (Intel Xeon).", "a search for a step's saddles with the learned potential PET-MAD (87 atoms): 1,504 s on 16 vCPUs (AMD EPYC).", "rev-vdW-DF2 search for a saddle and its ends in our DFT code, with the learned potential PET-MAD choosing the steps, 2 runs (87 atoms): 808 to 3,826 s each on 16 vCPUs (AMD EPYC, Intel Xeon).", "rev-vdW-DF2 relaxation of a slab in our DFT code (80 atoms): 41 s on 16 vCPUs (AMD EPYC).", "rev-vdW-DF2 single point on a slab in our DFT code, with a search for lower electronic states, 3 runs (80 to 87 atoms): 50 to 641 s each on 16 vCPUs (AMD EPYC, Intel Xeon).", "r²SCAN+rVV10 single point on a slab in our DFT code, with a search for lower electronic states, 2 runs (80 to 87 atoms): 185 to 425 s each on 16 vCPUs (AMD EPYC, Intel Xeon).", "optB88-vdW single point on a slab in our DFT code, with a search for lower electronic states, 2 runs (80 to 87 atoms): 68 to 86 s each on 16 vCPUs (AMD EPYC).", "RPBE single point on a slab in our DFT code, with a search for lower electronic states, 2 runs (80 to 87 atoms): 60 to 88 s each on 16 vCPUs (AMD EPYC).", "searches for saddles and their ends with a learned potential, and not DFT (87 atoms): 29 s on one shared H100.", "rev-vdW-DF2 force constants of an adsorbate by finite differences in our DFT code, 2 runs (87 atoms): 644 to 2,666 s each on 16 vCPUs (AMD EPYC, Intel Xeon)."]}